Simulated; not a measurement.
{"formula": "SiPN3", "space_group": "P2_1", "property": "spin–orbit splittings at the band edges", "method": {"name": "r²SCAN with spin–orbit coupling", "program": "dft", "known_error": "In our tests on 11 semiconductors with no atom heavier than tellurium, r²SCAN's split-off energies were typically 5% under the measured ones (in Carrier and Wei, arXiv:cond-mat/0403409), while its gaps are usually too narrow, and its spin splittings have had only one test against measurement (Sakano et al., arXiv:1205.3005)."}, "notes": ["The bands, and so the gap, were made self-consistent with spin–orbit coupling, with no atom moved.", "Coordinates of k are in the reciprocal axes of the conventional cell.", "The remaining notes are on the crystal's structure and ground state.", "The gap in r²SCAN is typically 20 to 30% too narrow, by our tests."], "structure": {"cell": {"a": 5.252, "b": 4.674, "c": 5.253, "beta": 119.66}, "sites": [["Si", "2a", 0.1746, 0, 0.1754], ["P", "2a", 0.4921, 0.4924, 0.1643], ["N", "2a", 0.1667, 0.3537, 0.0698], ["N", "2a", 0.273, 0.9318, 0.5176], ["N", "2a", 0.4145, 0.8385, 0.0685]], "relaxed_in": "r²SCAN", "starting_structure": "a calculated one from the Materials Project"}, "values": {"r²SCAN_gap_without_the_coupling_eV": 4.92, "r²SCAN_gap_with_the_coupling_eV": 4.91, "valence_top_at": "near k = (0, 0.31, 0)", "conduction_bottom_at": "near k = (0, 0.49, 0)", "valence_spin_splitting_meV": 0, "conduction_spin_splitting_meV": 4}, "ground_state": {"method": "r²SCAN", "program": "dft", "energy_above_hull_meV_per_atom": 10, "magnetic_order": "none"}, "notes_on_the_results": {"notes": ["Without the coupling, neither edge is a threefold level that lies clear of the other bands, so no split-off energy is given.", "Spins at the valence edge: the band's two branches lie within 1 meV of each other. The edge is a valley away from the k-points at which time reversal makes them meet, so it has no linear coefficient.", "Spins at the conduction edge: the band's two branches lie 4.3 meV apart. The edge lies 0.014 Å⁻¹ from the zone-boundary point k = (0, 0.5, 0), where time reversal makes them meet, and 3.4 meV lower than the band there. At that point another level lies only 4.2 meV away, so no one linear coefficient describes it. In the directions that were tried, a step of 0.004 Å⁻¹ parts the two levels nearest the gap as an α of up to 0.42 eV Å would, which doesn't count."]}, "run_times": {"this_property": ["r²SCAN+SOC single point with band energies (10 atoms, 96 k-points, with a search for the band edges over many further k-points): 20 s on 16 vCPUs (AMD EPYC)."]}}